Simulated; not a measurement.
{"formula": "Y2Pd3AuSi4", "space_group": "P-4m2", "property": "electric field gradients and quadrupole couplings", "method": {"name": "r²SCAN", "program": "our DFT code", "known_error": "These runs use's own PAW data, which differ from the ground state's."}, "notes": ["The gradients are for atoms at rest. Vzz is the tensor's principal value of largest size. A coupling is the size of eQVzz/h, for the isotope's tabulated quadrupole moment Q (Stone, IAEA, INDC(NDS)-0833, 2021). A site's number counts its element's sites in the structure's order.", "Spin–orbit coupling is left out, which can move the gradients at and beside Au. In our tests it moved some heavy elements' by next to nothing, and Bi's in Bi₂Se₃ by over half."], "caution": "Some of these results are doubtful; see the notes after them.", "values": {"sites": {"Y": {"Vzz_1e21_V_per_m2": -0.51, "asymmetry": 0.15}, "Pd1": {"Vzz_1e21_V_per_m2": 0.67, "asymmetry": 0.0, "isotope": "105Pd", "quadrupole_coupling_size_MHz": 10.7, "highest_NQR_line_MHz": 3.2}, "Pd2": {"Vzz_1e21_V_per_m2": 0.65, "asymmetry": 0.0, "isotope": "105Pd", "quadrupole_coupling_size_MHz": 10.3, "highest_NQR_line_MHz": 3.09}, "Pd3": {"Vzz_1e21_V_per_m2": -0.17, "asymmetry": 0.0, "isotope": "105Pd", "quadrupole_coupling_size_MHz": 2.73, "highest_NQR_line_MHz": 0.818}, "Au": {"Vzz_1e21_V_per_m2": -1.22, "asymmetry": 0.0, "Vzz_axis": "along c", "isotope": "197Au", "quadrupole_coupling_size_MHz": 16.1, "highest_NQR_line_MHz": 8.04}, "Si1": {"Vzz_1e21_V_per_m2": -0.66, "asymmetry": 0.45}, "Si2": {"Vzz_1e21_V_per_m2": 0.47, "asymmetry": 0.0}}}, "structure": {"cell": {"a": 4.152, "c": 10.029}, "sites": [["Y", "2g", 0, 0.5, 0.2473], ["Pd", "1a", 0, 0, 0], ["Pd", "1b", 0.5, 0.5, 0], ["Pd", "1c", 0.5, 0.5, 0.5], ["Au", "1d", 0, 0, 0.5], ["Si", "2g", 0, 0.5, 0.6395], ["Si", "2g", 0, 0.5, 0.8699]], "relaxed_in": "r²SCAN", "starting_structure": "a guess, made by putting other elements into another crystal's structure, and relaxing or resizing it with learned potentials"}, "ground_state": {"method": "r²SCAN", "program": "our DFT code", "energy_above_hull_meV_per_atom": 0, "magnetic_order": "none"}, "notes_on_the_results": {"notes": ["By Löwdin's projections in our DFT code, Au's d orbitals hold 9.55 electrons, and dxy + dx²−y² − (dxz + dyz)/2 − dz² is +0.02, with z along the axis of Vzz. These counts move charge from anions to cations, so they compare only between sites with like neighbours, and to about 0.03 electron. A positive imbalance makes Vzz more positive, but uneven p orbitals, which aren't counted, often outweigh it.", "The gradient at Pd1, Pd2 and Pd3 is what is left of large parts that cancel. In our repeats of gradients over 0.3 × 10²¹ V/m² that passed our other checks, our DFT code's and VASP's sizes differed by over a quarter at 3 of 36 sites of Pd.", "The gradient at Au is less sure than the known error says. Those of linear gold(I) were 11 to 38% too small, and those of square-planar gold(III) up to 1.9 mm/s off, most of all where the measured one is near zero.", "At Y, Pd1, Pd2, Pd3, Si1 and Si2, a coarser mesh of k-points may change the gradient by up to a quarter, or by 0.04 × 10²¹ V/m² where it is small."]}, "run_times": {"this_property": ["Our DFT code, r²SCAN single point with electric field gradients (10 atoms, 2,312 k-points): 79 s on 4 vCPUs (Intel Xeon).", "Our DFT code, r²SCAN single point with electric field gradients on a coarser k-mesh as a check (10 atoms, 1,152 k-points): 35 s on 4 vCPUs (Intel Xeon).", "Our DFT code, r²SCAN single point (10 atoms, 576 k-points): 39 s on 4 vCPUs (AMD EPYC).", "Together these used 10 vCPU-minutes."]}}